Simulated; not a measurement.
{"formula": "Ta4CoP", "space_group": "P4/mcc", "property": "phonon-limited electrical resistivity", "method": {"name": "Harmonic phonons and their coupling to the electrons by linear response in r²SCAN, without spin–orbit coupling, and then the Boltzmann equation, whose result our own script scales to the converged plasma energy", "program": "dft", "known_error": "In our tests it gave 0.35 to 1.6 times the measured resistivities of 37 compounds, and typically 0.85 times."}, "notes": ["The mesh of phonons stands for a supercell 12 Å wide. The electrons' smearing of 0.4 eV, with which the phonons were calculated, can hide a weak charge-density wave. For the sums over the Fermi surface, the phonons and their coupling were interpolated onto a much denser mesh.", "The resistivity that is given without an axis is the inverse of the conductivity's mean over directions, the mean free path is a mean too, and the plasma energy a root mean square.", "Spin–orbit coupling is left out, which may matter with Ta.", "In our tests on 20 superconductors, λ in r²SCAN was typically 1.5 times the value inferred from experiment.", "The remaining notes are on the crystal's structure and ground state.", "A real form can lie above another if it is made at high pressure or temperature. DFT can also misrank two forms, as r²SCAN puts rutile above anatase, and hcp Co above bcc.", "r²SCAN puts the magnetic metals Cr, Fe and Co too low in energy beside many of their compounds, so one that has been made can seem unstable, most of all where that element is among its competing phases."], "caution": "Some of these results are doubtful; see the notes after them.", "structure": {"cell": {"a": 6.109, "c": 4.967}, "sites": [["Ta", "8m", 0.1566, 0.3319, 0], ["Co", "2a", 0, 0, 0.25], ["P", "2c", 0.5, 0.5, 0.25]], "relaxed_in": "r²SCAN", "starting_structure": "a calculated one from the Materials Project"}, "values": {"resistivity_300K_microohm_cm": 110, "resistivity_by_axis_300K_microohm_cm": {"a": 130, "c": 85}, "resistivity_rise_300K_percent_per_K": 0.36, "resistivity_77K_microohm_cm": 17, "resistivity_of_8nm_wire_along_best_of_three_axes_300K_microohm_cm": 120, "current_weighted_mean_free_path_300K_nm": 3.5, "drude_lifetime_300K_fs": 11, "electronic_thermal_conductivity_by_wiedemann_franz_300K_W_per_m_K": 6.8, "plasma_energy_eV": 2.0, "plasma_energy_by_axis_eV": {"a": 1.9, "c": 2.2}, "root_mean_square_fermi_speed_1e6_m_per_s": 0.24, "states_of_both_spins_at_fermi_level_per_eV_per_atom": 0.41, "electron_phonon_coupling_lambda": 0.38, "transport_electron_phonon_coupling": 0.38, "phonon_energy_below_which_half_of_the_transport_coupling_lies_meV": 15, "phonon_energy_below_which_half_of_the_resistivity_at_77K_lies_meV": 14}, "ground_state": {"method": "r²SCAN", "program": "dft", "energy_above_hull_meV_per_atom": 109, "magnetic_order": "none"}, "notes_on_the_results": {"notes": ["The density of states is averaged over much less than 0.1 eV, and a mean over that range differs from it.", "In μΩ cm, the resistivity is 1207 times the transport coupling, λ_tr, over the square of the plasma energy in eV, times 0.95 for how fully 300 K excites the phonons, and times 0.98 for the rest: the current favours the states that scatter least, and the bands change within kT of the Fermi level. The rise with temperature and the value at 77 K are by Ziman's formula, which at 77 K lay 10 to 80% above the full Boltzmann equation in our tests.", "The wire is a square one along c, the best of three directions at right angles, whose walls scatter every electron diffusely. Wires in other directions may differ: in our two tests on cubic metals, they gave up to 7% more in NiAl, and about twice as much in ReO₃.", "The mean free path isn't scaled to the converged plasma energy, and its convergence with the mesh for the Fermi surface wasn't checked. With an eighth of the points on the mesh for the Fermi surface, the resistivity comes out within 1%, and the wire's differs by 1%. The full mesh's density of states is within 3% of the converged one. The phonons' own mesh wasn't refined. At q = (0.5, 0, 0) and q = (0.5, 0, 0.5) in the reciprocal axes of the cell that is given, where a distortion would double the primitive cell, the phonons are merely interpolated, so an instability there could be missed.", "The remaining notes are on the crystal's structure and ground state.", "The crystal lies 109 meV per atom above another structure of this formula, one built by analogy with a form of Ta₄CoNi, in space group I422."]}, "run_times": {"this_property": ["r²SCAN single point, 2 runs (12 atoms): 15 s (48 k-points) and 47 s (448 k-points) on 4 vCPUs (Intel Xeon).", "r²SCAN relaxation (12 atoms, 200 k-points, 3 steps): 5 s on 16 vCPUs (AMD EPYC).", "r²SCAN DFPT electron–phonon coupling with its ground state, Boltzmann resistivity and Eliashberg equations (12 atoms, 216 k-points, 8-point q-mesh, 4,096-point fine k- and q-mesh): 51 min on 60 vCPUs (Intel Xeon).", "Together these used 51 vCPU-hours."]}}